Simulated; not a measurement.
{"formula": "PdSnF6", "space_group": "P-31c", "property": "effective masses", "method": {"name": "r²SCAN without spin–orbit coupling or phonons, as the bare bands' conductivity masses, averaged over each edge's carriers at 300 K", "program": "The DFT code and BoltzTraP2 26.3.1", "known_error": "We have no test on magnets or on bands as narrow as its electrons' and holes', whose masses depend strongly on the functional, and whose real carriers often hop as small polarons."}, "notes": ["A carrier's mass is the harmonic mean over directions.", "The distance to the next band is the least at one k-point, among the states within 0.1 eV of the edge.", "Spin–orbit coupling on its heavy atoms can change the masses markedly.", "The moments are held in their order, which a real crystal may have lost at 300 K. Another order, even of nearly the same energy, can halve or double a heavy mass.", "Coordinates of k are in the reciprocal axes of the conventional cell.", "The remaining notes are on the crystal's structure and ground state.", "r²SCAN can choose the wrong magnetic order, or give one to a crystal that really has none."], "caution": "Some of these results are doubtful; see the notes after them.", "structure": {"cell": {"a": 5.083, "c": 9.83}, "sites": [["Pd", "2c", "1/3", "2/3", 0.25], ["Sn", "2b", 0, 0, 0], ["F", "12i", -0.0005, 0.3159, 0.1173]], "relaxed_in": "r²SCAN", "starting_structure": "a calculated one from the Alexandria database"}, "values": {"electron_mass_mₑ": 13, "electron_masses_by_direction_mₑ": {"in the ab plane": 11, "along c": 22}, "electron_density_of_states_mass_mₑ": 12, "effective_density_of_conduction_states_at_300_K_per_cm3": 1.1e+21, "conduction_bottom_at": "near k = (0.33, 0.33, 0.19)", "distance_to_the_next_conduction_band_of_its_spin_eV": 0.1, "hole_mass_mₑ": 20, "hole_masses_by_direction_mₑ": {"in the ab plane": 20, "along c": 20}, "hole_density_of_states_mass_mₑ": 20, "effective_density_of_valence_states_at_300_K_per_cm3": 2.2e+21, "valence_top_at": "A", "distance_to_the_next_valence_band_of_its_spin_eV": 0.0}, "ground_state": {"method": "r²SCAN", "program": "dft", "energy_above_hull_meV_per_atom": 6, "magnetic_order": "antiferromagnetic"}, "notes_on_the_results": {"notes": ["Two bands of one spin meet at the valence top.", "The gap of these bands, 2.42 eV, is well under HSE06's, 4.19, so their edges may be other states than the real ones, or have other shapes.", "The remaining notes are on the crystal's structure and ground state.", "The crystal lies 6 meV per atom above another structure of this formula, one built by analogy with a form of NiSnF₆, in space group R-3.", "Without a U, the gap in r²SCAN of a compound with moments on an open d shell can be several times too narrow."]}, "run_times": {"this_property": ["r²SCAN single point with band energies, 5 runs (16 atoms, 256 k-points, spin-polarised): from 18 s (bands at 1 k-point) to 73 s (bands at 320 k-points) on 16 vCPUs (AMD EPYC), summing to 3.5 min.", "BoltzTraP2, band interpolation and Boltzmann transport (16 atoms, 14 bands, 51 irreducible k-points): 9 s on 4 vCPUs (AMD EPYC).", "Together these used 56 vCPU-minutes."]}}